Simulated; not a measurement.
{"formula": "C8H20N4P2S2", "space_group": "P2_1/c", "property": "relaxed structure and formation energy", "method": {"name": "r²SCAN+rVV10", "program": "dft", "known_error": "On molecular and organic crystals with hydrogen in our tests, none with a Hubbard U, it put 14 formation energies 0.1 eV per atom below their measured enthalpies, and made volumes 5% too small, on average. Its competing phases and elements may have used any of our builds. Put on one zero, their energies agreed within 0.13 meV per atom in nine of ten, but about one magnetic run in fifty ended in another state."}, "notes": ["DFT took every step of the relaxation. No distortion of lower symmetry was looked for, except any that an order of spins or orbitals brings, so the crystal may be unstable against one.", "The hull is built from a list of measured and predicted phases of these elements, in the same method. Most of those were relaxed by a learned potential and then loosely by DFT, which in a few left the potential's cell as it was.", "The formation energy leaves out zero-point energy, which matters with so much hydrogen, and in our tests those of compounds rich in N–H bonds lay 0.06 to 0.19 eV per atom below their measured enthalpies.", "The cohesive energy is relative to free atoms, and not to free molecules.", "An organic compound can lie far above the hull and still keep, since its bonds change only over high barriers.", "The groups are judged by their atoms' distances, and leave out bonds to metals.", "A label such as C1 counts that element's sites, in the structure's order.", "Our list of phases has no other structure of this formula, so none was compared.", "In a crystal of molecules, the gap in r²SCAN+rVV10 was typically 35 to 45% narrower than by G₀W₀ in our tests."], "structure": {"cell": {"a": 6.33, "b": 11.765, "c": 10.788, "beta": 115.67}, "sites": [["C", "4e", 0.0953, 0.0103, 0.0678], ["C", "4e", 0.0838, 0.6677, 0.1134], ["C", "4e", 0.1252, 0.1787, 0.7662], ["C", "4e", 0.3313, 0.5415, 0.6084], ["H", "4e", 0.0507, 0.6848, 0.818], ["H", "4e", 0.0645, 0.59, 0.0544], ["H", "4e", 0.138, 0.1027, 0.8267], ["H", "4e", 0.1236, 0.7379, 0.0609], ["H", "4e", 0.2258, 0.6582, 0.2167], ["H", "4e", 0.2529, 0.1748, 0.7234], ["H", "4e", 0.336, 0.5944, 0.527], ["H", "4e", 0.3776, 0.0546, 0.3107], ["H", "4e", 0.3818, 0.5937, 0.7009], ["H", "4e", 0.4633, 0.4743, 0.6323], ["P", "4e", 0.1842, 0.1972, 0.3731], ["N", "4e", 0.0466, 0.0746, 0.1496], ["N", "4e", 0.2156, 0.0895, 0.2794], ["S", "4e", 0.4662, 0.204, 0.5473]], "relaxed_in": "r²SCAN+rVV10", "before_relaxation": {"source": "a measured one from the Crystallography Open Database", "space_group": "P2_1/c", "cell": {"a": 6.22, "b": 12.146, "c": 11.141, "beta": 115.63}, "sites": [["C", "4e", 0.097, 0.0054, 0.0679], ["C", "4e", 0.1059, 0.6388, 0.127], ["C", "4e", 0.116, 0.2007, 0.7762], ["C", "4e", 0.3283, 0.5548, 0.6066], ["H", "4e", 0.0259, 0.708, 0.8014], ["H", "4e", 0.09, 0.5647, 0.0867], ["H", "4e", 0.1059, 0.1453, 0.831], ["H", "4e", 0.1349, 0.691, 0.0696], ["H", "4e", 0.2267, 0.6388, 0.2134], ["H", "4e", 0.2482, 0.1854, 0.7519], ["H", "4e", 0.3278, 0.5988, 0.5375], ["H", "4e", 0.3411, 0.0373, 0.3072], ["H", "4e", 0.3599, 0.6004, 0.6782], ["H", "4e", 0.4574, 0.5021, 0.6316], ["P", "4e", 0.1743, 0.174, 0.3712], ["N", "4e", 0.0516, 0.0692, 0.1473], ["N", "4e", 0.2256, 0.0802, 0.2764], ["S", "4e", 0.4478, 0.1785, 0.5459]]}}, "values": {"formation_energy_eV_per_atom": -0.154, "energy_above_hull_meV_per_atom": 147, "cohesive_energy_eV_per_atom": 4.07, "band_gap_eV": 2.98, "gap_is_direct": false, "least_direct_gap_eV": 3.03, "density_g_per_cm3": 1.37, "volume_Å3_per_atom": 10.06, "magnetic_order": "none", "covalent_groups_of_non_metals_per_formula_unit": {"C8H20N4P2S2": 1}, "dimensions_of_bonding": 0, "is_polar": false, "nearest_neighbours_Å": {"H–N": 1.02, "C–H": 1.09, "C–N": 1.3, "P–N": 1.69, "P–S": 1.95}, "neighbours": {"C1": "1 N at 1.30 Å and 2 C at 1.46 and 1.49 Å", "C2 and C3": "3 H at 1.09 Å and 1 P at 1.80 Å", "C4": "3 H (1 at 1.09 and 2 at 1.10 Å) and 1 C at 1.49 Å", "H1, H2, H3, H4, H5, H6, H7, H9 and H10": "1 C at 1.09 to 1.10 Å", "H8": "1 N at 1.02 Å, facing 1 S at 3.36 Å (N–H···S 125°, beyond van der Waals contact)", "P": "1 N at 1.69 Å, 2 C at 1.80 Å and 1 S at 1.95 Å", "N1": "1 C at 1.30 Å and 1 N at 1.36 Å (C–N–N 118°)", "N2": "1 H at 1.02 Å, 1 N at 1.36 Å and 1 P at 1.69 Å (N–N–P 118°)", "S": "1 P at 1.95 Å"}, "lowest_mixture_of_other_formulas": [{"formula": "CH4", "space_group": "I-43m", "share_of_atoms": 0.486, "formation_energy_eV_per_atom": -0.258, "structure_is_from": "the Materials Project"}, {"formula": "PN3H6S", "space_group": "Pbca", "share_of_atoms": 0.153, "formation_energy_eV_per_atom": -0.44, "structure_is_from": "the Materials Project"}, {"formula": "(NH4)2P2S6", "space_group": "I222", "share_of_atoms": 0.125, "formation_energy_eV_per_atom": -0.406, "structure_is_from": "our own calculations"}, {"formula": "C", "share_of_atoms": 0.125}, {"formula": "PN2H", "space_group": "P2_12_12_1", "share_of_atoms": 0.111, "formation_energy_eV_per_atom": -0.521, "structure_is_from": "the Materials Project"}], "energy_above_that_mixture_meV_per_atom": 147}, "measured": ["Measured at 120 K: a = 6.220 Å, b = 12.146 Å, c = 11.141 Å and β = 115.63° (Batsanov et al., Journal of the Chemical Society, Dalton Transactions, 1999; COD 7027117). The relaxed volume is 4.6% smaller. In the measured cell, the relaxed fractional coordinates put the farthest atom 0.58 Å from its measured place."], "notes_on_the_results": {"notes": ["The strongest bonds, judged by their lengths, form separate C₈H₂₀P₂N₄S₂ groups, and the shortest contact between those is H–H at 2.30 Å. Between atoms other than H it is C–N at 3.43 Å.", "Started from a learned potential's guess instead, DFT ends with 60 of the 72 atoms over 0.15 Å from the places that are given, by up to 0.58 Å for H, in a cell that is strained by up to 5%. That is 10 meV higher for all 72 atoms together.", "The formation energy is relative to graphite, H₂ molecules, black P (measured enthalpies usually start from red P or else from white P, which lies higher), N₂ molecules and orthorhombic S₈.", "No moments survive from a start with parallel spins.", "The band gap is indirect, from Γ to the zone-boundary point k = (0.5, 0, 0). The least direct gap lies at the zone-boundary point k = (0.5, 0, 0). Here k is in the reciprocal axes of the conventional cell."]}, "run_times": {"relaxation_and_ground_state": ["The learned potential PET-MAD, first guess at the structure, which DFT may not use (72 atoms): 52 s on 4 vCPUs (AMD EPYC).", "r²SCAN+rVV10 single point, 2 runs (72 atoms, 12 k-points, spin-polarised): 14 to 15 s each on 16 vCPUs (AMD EPYC).", "r²SCAN+rVV10 relaxation, 5 runs (72 atoms): from 21 s (60 k-points, 2 steps) to 49 s (12 k-points, 17 steps) on 16 vCPUs (AMD EPYC), summing to 2.5 min.", "r²SCAN+rVV10 single point with band energies, 3 runs (72 atoms, 12 k-points): from 12 s (bands at 20 k-points) to 31 s (bands at 64 k-points) on 16 vCPUs, summing to 56 s.", "Together these used 66 vCPU-minutes."]}}